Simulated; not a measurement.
{"conductor": "RhAl (CsCl type)", "space_group": "Pm-3m (221)", "shape": "a free-standing (110) film", "atoms_in_the_bare_cut's_repeat": "Al5Rh5", "cover_on_the_upper_face": "H", "nominal_thickness_nm_at_r²SCAN's_lattice": 1.05, "series": ["The (110) films of RhAl (CsCl type), with H on the upper face", "Covers on the 1.05 nm (110) film of RhAl (CsCl type)"], "about": "The ballistic conductance counts the channels that are open along the current, with the atoms at rest. It's the most that this perfect periodic structure could pass, with ideal contacts, and isn't a resistivity: a real line conducts far less once it's longer than a mean free path, and roughness can scatter its surface's states most.", "method": "Plane-wave PAW DFT in VASP, in r²SCAN, PBEsol and RPBE, at 450 eV, with the datasets H, Al and Rh_pv, about 13 Å of vacuum and no dipole correction. The structure is r²SCAN's, and in PBEsol and RPBE it's scaled evenly to that method's own bulk volume, without being relaxed again. The self-consistent run, which gives the work function, has a Gaussian smearing of 0.06 eV, and k-points that span 60 Å or more. In its fixed potential we took the bands and their slopes at 533 k-points in r²SCAN, on a mesh that is 2 times as fine near the Fermi level. Our own script then continued each level linearly across its cell of that mesh, found the chemical potential at 300 K, and averaged the number of open channels over the electrons' energies. The bulk's values are calculated likewise, along the same direction. The nominal thickness is that of a layer that holds the conductor's atoms at the bulk's mean volume for an atom. The adsorption energy is over the bare film and half of a molecule of H2, at 0 K and with no zero-point energy, so a negative one binds. 1 fΩ m² is 10⁻¹⁵ Ω m², and one quantum is 77.5 µS.", "structure_found_by": "It's a flat cut through the crystal. It keeps r²SCAN's bulk lattice along its plane, in the shortest repeat. PBEsol relaxed all its atoms, both as cut and from a shaken start with no symmetry. The shaken one ended no lower, to within 5 meV, so r²SCAN then relaxed the other. Longer repeats and other packings weren't searched, so it needn't be the lowest form, and a real film might reconstruct or break up. One H atom in each repeat was then set on the upper face at 6 places in turn, and the whole film was shaken and relaxed in PBEsol. Those ended up to 1.15 eV apart, and r²SCAN relaxed the lowest, in any symmetry that it nearly had and that cost it no energy. It did the same for the next that was over 0.02 eV higher, and this is the lower of the two. Other coverages, other orders and starts beneath the face weren't tried. The cover has one atom in each repeat of the bare film, or 8.0 per nm². It's perfectly ordered, so it changes the bands but scatters nothing. Its atoms lie 3.0 Å apart, in rows that are 4.2 Å apart and run at 0° to [001] and 90° to [1-10]. r²SCAN's relaxation has 0.1 eV of smearing, and k-points that span 40 Å or more. With those it also tried a start with parallel moments and one with mixed signs. No moment of 0.1 μB stayed that lowers the cell by 3 meV, so the final runs start with no spin.", "tests": "Our sums gave free electrons' exact conductance within 1% in one, two and three dimensions, but they can miscount at a node or a small gap, usually upwards, unless the mesh there is very fine. Several metals' bulk conductances are within about 1% of those that a second code, our DFT code, gave by another method, and CoSi's and CuAl2's within 3%. A finer mesh moved most tested bulks' by at most about 1%. In seven films, of Cu, Ru, Mo, NiAl, MoP, CoSi and NbAs, a cutoff of 600 eV, 5 Å more vacuum, denser k-points or a finer mesh for the bands moved r²SCAN's conductance by at most 1.1%, its excess energy by 0.4% and its work function by 0.03 eV (0.7%). ", "lab_check": "The conductance hasn't been checked against measurements. The work functions missed our check, on 24 clean faces of ten elements, in films of 1.5 nm or more, against Derry, Kern and Worth's recommended values (as arXiv:1902.07811 quotes them). On average r²SCAN's were 0.28 eV (5.9%) off, PBEsol's 0.20 eV (4.2%) and RPBE's 0.41 eV (8.7%), mostly too low, where our mark was 5%. Their changes between faces were 38 to 43% off, against a mark of 35%, though about 89% had the right sign.", "results": {"r²SCAN": {"ballistic_conductance_along": {"[001]": {"in_quanta_of_2e2_over_h_per_nm_of_width": 7.4, "per_area_of_the_cross_section_per_fOhm_m2": 0.545, "the_bulk's_per_fOhm_m2": 0.469, "over_the_bulk's": 1.16, "over_the_bare_film's": 0.82, "quanta_with_the_chemical_potential_shifted_by_eV": {"-0.2": 9.05, "-0.1": 8.13, "+0.1": 7.04, "+0.2": 7.09}, "conductivity_over_the_bulk's_if_all_states_had_one_lifetime": 1.06}, "[1-10]": {"in_quanta_of_2e2_over_h_per_nm_of_width": 5.29, "per_area_of_the_cross_section_per_fOhm_m2": 0.389, "the_bulk's_per_fOhm_m2": 0.412, "over_the_bulk's": 0.946, "over_the_bare_film's": 1.0, "quanta_with_the_chemical_potential_shifted_by_eV": {"-0.2": 6.14, "-0.1": 6.01, "+0.1": 4.88, "+0.2": 5.11}, "conductivity_over_the_bulk's_if_all_states_had_one_lifetime": 0.747}}, "density_of_states_at_the_chemical_potential_per_eV_and_atom_of_the_conductor": 0.281, "the_bulk's_density_of_states": 0.217, "mean_of_the_two_faces'_work_functions_eV": 4.89, "adsorption_energy_eV_per_atom": -0.47}, "PBEsol": {"lengths_scaled_by": 0.9982, "ballistic_conductance_along": {"[001]": {"in_quanta_of_2e2_over_h_per_nm_of_width": 7.49, "per_area_of_the_cross_section_per_fOhm_m2": 0.552, "the_bulk's_per_fOhm_m2": 0.482, "over_the_bulk's": 1.15, "over_the_bare_film's": 0.82, "quanta_with_the_chemical_potential_shifted_by_eV": {"-0.2": 9.08, "-0.1": 8.31, "+0.1": 7.2, "+0.2": 7.21}, "conductivity_over_the_bulk's_if_all_states_had_one_lifetime": 1.04}, "[1-10]": {"in_quanta_of_2e2_over_h_per_nm_of_width": 5.21, "per_area_of_the_cross_section_per_fOhm_m2": 0.384, "the_bulk's_per_fOhm_m2": 0.423, "over_the_bulk's": 0.908, "over_the_bare_film's": 0.988, "quanta_with_the_chemical_potential_shifted_by_eV": {"-0.2": 6.1, "-0.1": 5.88, "+0.1": 4.99, "+0.2": 5.28}, "conductivity_over_the_bulk's_if_all_states_had_one_lifetime": 0.743}}, "density_of_states_at_the_chemical_potential_per_eV_and_atom_of_the_conductor": 0.286, "the_bulk's_density_of_states": 0.233, "mean_of_the_two_faces'_work_functions_eV": 4.91, "adsorption_energy_eV_per_atom": -0.61}, "RPBE": {"lengths_scaled_by": 1.0138, "ballistic_conductance_along": {"[001]": {"in_quanta_of_2e2_over_h_per_nm_of_width": 7.34, "per_area_of_the_cross_section_per_fOhm_m2": 0.533, "the_bulk's_per_fOhm_m2": 0.479, "over_the_bulk's": 1.11, "over_the_bare_film's": 0.814, "quanta_with_the_chemical_potential_shifted_by_eV": {"-0.2": 8.49, "-0.1": 8.0, "+0.1": 7.13, "+0.2": 7.22}, "conductivity_over_the_bulk's_if_all_states_had_one_lifetime": 1.01}, "[1-10]": {"in_quanta_of_2e2_over_h_per_nm_of_width": 5.12, "per_area_of_the_cross_section_per_fOhm_m2": 0.371, "the_bulk's_per_fOhm_m2": 0.42, "over_the_bulk's": 0.885, "over_the_bare_film's": 0.97, "quanta_with_the_chemical_potential_shifted_by_eV": {"-0.2": 6.01, "-0.1": 5.84, "+0.1": 4.97, "+0.2": 5.3}, "conductivity_over_the_bulk's_if_all_states_had_one_lifetime": 0.738}}, "density_of_states_at_the_chemical_potential_per_eV_and_atom_of_the_conductor": 0.299, "the_bulk's_density_of_states": 0.254, "mean_of_the_two_faces'_work_functions_eV": 4.71, "adsorption_energy_eV_per_atom": -0.26}}, "agreement_on_the_conductance_per_area": {"[001]": {"range_across_methods_as_percent_of_their_mean": 4, "it_is": "above the bulk's in every method"}, "[1-10]": {"range_across_methods_as_percent_of_their_mean": 5, "it_is": "below the bulk's in every method"}}, "inside_the_film": {"about": "In r²SCAN. The shares of the conductance along [001] weigh each state by its projections on the atoms' spheres, which favour d orbitals.", "layers": 5, "spacings_of_the_top_layers_in_the_bulk_and_here_A": [[2.105, 2.123], [2.105, 2.105], [2.105, 2.099]], "the_cover": {"atoms_per_nm2": 8.0, "height_over_the_conductor's_highest_atom_A": 0.99, "bonds_within_1.25_times_its_shortest_A": {"Rh": [1.85, 1.85], "Al": [2.01]}, "percent_of_the_conductance": 0.7}, "percent_of_the_conductance_by_layer_from_the_top": [["AlRh", 23.5], ["AlRh", 11.5], ["AlRh", 12.9], ["AlRh", 18.5], ["AlRh", 32.9]]}, "structure_in_r²SCAN": {"repeat_A": [[2.9774, 0.0, 0.0], [0.0, 4.2107, 0.0]], "currents'_directions": {"[001]": [1.0, 0.0, 0.0], "[1-10]": [0.0, 1.0, 0.0]}, "atoms_A": [["Al", 1.496, 2.279, 7.434], ["Rh", 0.008, 0.174, 7.6], ["Al", 1.496, 0.172, 9.595], ["Rh", 0.008, 2.277, 9.65], ["Al", 1.496, 2.273, 11.715], ["Rh", 0.008, 0.168, 11.728], ["Al", 1.496, 0.162, 13.844], ["Rh", 0.008, 2.267, 13.809], ["Al", 1.496, 2.254, 15.967], ["Rh", 0.008, 0.123, 15.931], ["H", 1.496, 0.511, 16.96]]}, "run_times": ["r²SCAN relaxation of a bulk crystal, in VASP, 2 runs (2 atoms): 19 to 41 s each on 16 vCPUs (AMD EPYC, Intel Xeon).", "r²SCAN bands of a bulk crystal, in VASP (2 atoms): 330 s on 16 vCPUs (AMD EPYC).", "PBEsol relaxation of a bulk crystal, in VASP, 2 runs (2 atoms): 8 to 13 s each on 16 vCPUs (AMD EPYC).", "PBEsol bands of a bulk crystal, in VASP (2 atoms): 99 s on 16 vCPUs (AMD EPYC).", "RPBE relaxation of a bulk crystal, in VASP, 2 runs (2 atoms): 7 to 17 s each on 16 vCPUs (Intel Xeon).", "RPBE bands of a bulk crystal, in VASP (2 atoms): 109 s on 16 vCPUs (AMD EPYC).", "PBEsol relaxation of a film, in VASP, 10 runs (10 to 11 atoms): 53 to 1,188 s each on 16 vCPUs (AMD EPYC, Intel Xeon).", "r²SCAN relaxation of a film, in VASP, 3 runs (10 to 11 atoms): 324 to 613 s each on 16 vCPUs (AMD EPYC).", "r²SCAN single point of a film, in VASP, 7 runs (10 to 11 atoms): 171 to 861 s each on 16 vCPUs (AMD EPYC, Intel Xeon).", "r²SCAN bands of a film, in VASP, 2 runs (10 to 11 atoms): 1,521 to 3,072 s each on 16 vCPUs (AMD EPYC).", "r²SCAN single point of a bulk crystal, in VASP (2 atoms): 133 s on 16 vCPUs (Intel Xeon).", "PBEsol bands of a film, in VASP, 2 runs (10 to 11 atoms): 1,062 to 1,071 s each on 16 vCPUs (AMD EPYC, Intel Xeon).", "PBEsol single point of a bulk crystal, in VASP (2 atoms): 116 s on 16 vCPUs (Intel Xeon).", "RPBE bands of a film, in VASP, 2 runs (10 to 11 atoms): 1,038 to 1,577 s each on 16 vCPUs (AMD EPYC, Intel Xeon).", "RPBE single point of a bulk crystal, in VASP (2 atoms): 53 s on 16 vCPUs (Intel Xeon).", "r²SCAN relaxation of a molecule, in VASP, 2 runs (2 atoms): 26 to 31 s each on 16 vCPUs (AMD EPYC).", "r²SCAN single point of a molecule, in VASP (2 atoms): 12 s on 16 vCPUs (AMD EPYC).", "PBEsol single point of a film, in VASP (10 atoms): 162 s on 16 vCPUs (AMD EPYC).", "PBEsol relaxation of a molecule, in VASP, 2 runs (2 atoms): 6 to 11 s each on 16 vCPUs (AMD EPYC, Intel Xeon).", "PBEsol single point of a molecule, in VASP (2 atoms): 7 s on 16 vCPUs (AMD EPYC).", "RPBE single point of a film, in VASP (10 atoms): 208 s on 16 vCPUs (Intel Xeon).", "RPBE relaxation of a molecule, in VASP, 2 runs (2 atoms): 6 to 25 s each on 16 vCPUs (AMD EPYC).", "RPBE single point of a molecule, in VASP (2 atoms): 8 s on 16 vCPUs (AMD EPYC)."]}